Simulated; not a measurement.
{"formula": "Sn4Bi2P", "space_group": "R-3m", "property": "orbital make-up of the electronic states", "method": {"name": "r²SCAN+rVV10, with Löwdin's projections of the states", "program": "our DFT code", "known_error": "In our tests on 61 crystals, our DFT code and VASP agreed within 0.05 eV on a centre and 1 point on a share nine times in ten, but another choice of orbitals often changes a share by 10 to 60% of itself, and typically moves a centre by 0.1 eV, or by 0.3 for an early metal's d and 0.7 for a metal's p."}, "notes": ["Our DFT code projects the states on free atoms' orbitals, made orthogonal by Löwdin's method, and our own script averages over energy, so counts and shares are approximate.", "A shell's centre is the mean energy of the middle 80% of its filled states, over all its element's atoms, and its marks are the means around their 10% and 90% points. Its count includes its share of the bonds, so a formally empty shell has one too.", "Energies are from the Fermi level, and states are counted down to −17 eV. A shell may have gaps between its marks, so its centre is a mean and needn't be a level. Weight in a distant band can pull a mark far out, and the centre too.", "Densities of states are of both spins, and are converged to about 5%, except beside narrow peaks and in dips. Those at the Fermi level are averaged over about 0.1 eV, so beside a steep edge they take in its tail.", "The rest of the states lies in shells that aren't named, such as most elements' outer s, or in no orbital, as between the atoms.", "These states are calculated without spin–orbit coupling, which would split Bi 6p and Sn 5p."], "structure": {"cell": {"a": 4.273, "c": 37.479}, "sites": [["Sn", "6c", 0, 0, 0.14], ["Sn", "6c", 0, 0, 0.2957], ["Bi", "6c", 0, 0, 0.4278], ["P", "3a", 0, 0, 0]], "relaxed_in": "r²SCAN+rVV10", "starting_structure": "a calculated one from the Open Quantum Materials Database"}, "values": {"filled_shells": {"Sn 5s": {"electrons_per_atom": 1.6, "centre_eV": -6.63, "lower_mark_eV": -10.1, "upper_mark_eV": -1.8}, "Sn 5p": {"electrons_per_atom": 2.2, "centre_eV": -3.36, "lower_mark_eV": null, "upper_mark_eV": -0.7}, "Bi 6s": {"electrons_per_atom": 1.7, "centre_eV": -10.83, "lower_mark_eV": -12.1, "upper_mark_eV": -5.7}, "Bi 6p": {"electrons_per_atom": 3.2, "centre_eV": -2.69, "lower_mark_eV": -7.1, "upper_mark_eV": -0.5}, "P 3p": {"electrons_per_atom": 3.6, "centre_eV": -3.44, "lower_mark_eV": -7.4, "upper_mark_eV": -1.0}}, "states_at_the_fermi_level_per_eV_per_atom": 0.36, "mean_states_per_eV_per_atom_in_ranges_from_the_fermi_level": {"−1.5 to 0 eV": 0.54, "−0.3 to 0 eV": 0.45, "0 to 0.3 eV": 0.27, "0 to 1.5 eV": 0.43}, "shares_at_the_fermi_level_percent": {"Bi 6p": 36, "Sn 5p": 33, "Sn 5s": 15, "P 3p": 11, "Bi 6s": 1, "the rest": 4}, "states_at_the_fermi_level_per_eV_per_atom_of_its_element": {"Sn 5s": 0.092, "Sn 5p": 0.21, "Bi 6s": 0.016, "Bi 6p": 0.45, "P 3p": 0.28}}, "ground_state": {"method": "r²SCAN+rVV10", "program": "our DFT code", "energy_above_hull_meV_per_atom": 89, "magnetic_order": "none"}, "notes_on_the_results": {"notes": ["Part of Sn 5p lies far down, among the s bands, which pull its lower mark down to −10.1 eV, so that isn't given as a value.", "Within 1.5 eV of the Fermi level the density of states, per eV and atom and averaged over about 0.1 eV, is highest (0.65) at +1.15 eV. Within 1.5 eV of the Fermi level it is lowest (0.24) at +0.20 eV."]}, "run_times": {"this_property": ["Our DFT code, r²SCAN+rVV10 single point with density of states (7 atoms, 10×10×10 k-mesh, 18×18×18 k-mesh for the density of states): 55 s on 16 vCPUs (Intel Xeon)."]}}